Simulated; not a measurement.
{"formula": "Na2Y(CO3)F3", "space_group": "Pbca", "property": "refractive index and optical absorption", "method": {"name": "r²SCAN by independent particles, moved to HSE06's gap, without excitons, local fields, phonons or spin–orbit coupling", "program": "dft", "known_error": "In our tests on 54 crystals with direct gaps over 1.2 eV, it missed the refractive index measured below the gap by 3% on average, while Abbe numbers were about a quarter too high, and absorption near the edge was often only half the measured."}, "notes": ["The onsets share the error of HSE06's gap. In our tests on 19 crystals other than halides to which it gave over 6 eV, HSE06 missed the measured gap, mostly an edge of absorption, by 0.65 eV on average, and was usually too narrow.", "The remaining notes are on the crystal's structure and ground state.", "The gap in r²SCAN is typically 20 to 30% too narrow, by our tests."], "values": {"refractive_index_at_long_wavelengths": 1.53, "electronic_permittivity": 2.35, "refractive_index_at_589_nm": 1.54, "refractive_index_at_589_nm_by_polarisation": {"along a": 1.49, "along b": 1.57, "along c": 1.57}, "birefringence_at_long_wavelengths": 0.079, "birefringence_at_589_nm": 0.084, "abbe_number": 72, "onset_of_direct_absorption_at_1_per_μm_eV": 7.82, "onset_above_band_gap_eV": 0.45, "onset_of_direct_absorption_at_10_per_μm_eV": 8.59, "direct_absorption_at_589_nm_per_μm": 0, "efficiency_of_an_ideal_solar_cell_0.5_μm_thick_by_direct_absorption_percent": 0.0}, "structure": {"cell": {"a": 6.439, "b": 10.62, "c": 14.033}, "sites": [["Na", "8c", 0.0543, 0.0065, 0.1059], ["Na", "8c", 0.2352, 0.7213, 0.756], ["Y", "8c", 0.0035, 0.1842, 0.4856], ["C", "8c", 0.0041, 0.518, 0.1756], ["O", "8c", 0.0011, 0.0615, 0.7422], ["O", "8c", 0.0505, 0.1336, 0.3147], ["O", "8c", 0.0697, 0.0129, 0.5901], ["F", "8c", 0.1529, 0.6253, 0.479], ["F", "8c", 0.1954, 0.22, 0.102], ["F", "8c", 0.2073, 0.1599, 0.9203]], "relaxed_in": "r²SCAN", "starting_structure": "a calculated one from the Materials Project"}, "ground_state": {"method": "r²SCAN", "program": "dft", "energy_above_hull_meV_per_atom": 0, "magnetic_order": "none"}, "notes_on_the_results": {"notes": ["Every transition is moved up by 1.22 eV, which makes the least direct gap 7.37 eV, as in HSE06. That is also its band gap.", "The transition across r²SCAN's least direct gap, at Γ, is forbidden or nearly so: its Kane energy 2|p|²/m is under 0.01 eV. The first transition at that point whose mean Kane energy is 1 eV or more lies 1.31 eV higher.", "Direct absorption that is under 1 per μm, but can still matter in a thick piece, begins at the least direct gap of 7.37 eV.", "Some polarisation reaches 1 per μm at 7.79 eV, and at 8.60 eV all of them do, a spread of 0.81 eV. By axis, it is first reached at 8.60 eV along a, 7.79 eV along b and 7.80 eV along c. In between, the strongest absorption falls back to 1.2 per μm, at 8.31 eV.", "Up to 14 eV, the mean ε₂, smoothed by 0.1 eV, has peaks of 3.8 at 9.0 eV, 1.7 at 10.3 eV and 2.6 at 12.3 eV."]}, "run_times": {"this_property": ["HSE06 single point with band energies (80 atoms, 8 k-points, bands at 4 k-points): 63 s on 32 vCPUs (Intel Xeon).", "r²SCAN single point with independent-particle optics (80 atoms, 24 k-points, 12-point k-mesh for the optics, 558 bands, k·p interpolation between the k-points): 74 s on 16 vCPUs (AMD EPYC).", "r²SCAN single point with independent-particle optics (80 atoms, 24 k-points, 1 k-point for the optics, 191 empty bands): 38 s on 16 vCPUs (AMD EPYC).", "Together these used 63 vCPU-minutes."]}}